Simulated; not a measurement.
{"formula": "Ba2SbTeSe5", "space_group": "Cmc2_1", "property": "surface energy and work function", "of": {"face": "(1 0 0)", "termination": "Ba2SbTeSe5, with Ba2SbTeSe5 at 2.51 Å beneath it as cut"}, "method": {"name": "r²SCAN+rVV10 on a slab", "program": "dft", "known_error": "In our r²SCAN tests, work functions were 0.2 eV too low on average and up to 0.7 (37 faces of 16 crystals), and five elements' mean surface energies within 21% of measurement; compounds' are untested."}, "notes": ["The surface stress is rough: in our test on one face of a metal, it went from 0.8 to 1.9 N/m with the mesh and the thickness.", "The cut breaks 10.7 Ba–Se (3.32 to 3.70 Å), 1.8 Sb–Se (2.69 Å) and 1.8 Te–Se (2.74 Å) bonds per nm², for the two new faces together.", "The slab is bare and stoichiometric. A learned potential (PET-OMat) chose its cut and starting positions, from which r²SCAN+rVV10 relaxed it, with its middle held. A reconstruction may have been missed, and no other thickness was tried.", "The values leave out spin–orbit coupling."], "values": {"surface_energy_J_per_m2": 0.47, "work_function_eV": 4.25, "tensile_surface_stress_averaged_over_directions_N_per_m": -0.2, "outer_atoms_move_out_from_slab_middle_A": {"Se": {"least": -0.56, "greatest": 0.32}, "Ba": -0.38, "Te": -0.12, "Sb": 0.08}}, "structure": {"cell": {"a": 5.017, "b": 17.904, "c": 12.528}, "sites": [["Ba", "4a", 0, 0.107, 0], ["Ba", "4a", 0, 0.134, 0.3628], ["Sb", "4a", 0, 0.4407, 0.2573], ["Te", "4a", 0, 0.2167, 0.6397], ["Se", "4a", 0, 0.031, 0.6917], ["Se", "4a", 0, 0.2913, 0.0524], ["Se", "4a", 0, 0.3186, 0.3624], ["Se", "4a", 0, 0.3571, 0.6794], ["Se", "4a", 0, 0.4819, 0.9299]], "relaxed_in": "r²SCAN+rVV10", "starting_structure": "a calculated one from the Alexandria database", "slab": {"atoms": 90, "thickness_A": 12.5, "surface_cell": {"a": 12.53, "b": 17.9, "gamma": 90.0}}}, "ground_state": {"method": "r²SCAN+rVV10", "program": "dft", "energy_above_hull_meV_per_atom": 54, "magnetic_order": "none"}, "notes_on_the_results": {"notes": ["Relaxing forms new Te–Se bonds of 2.80 Å in place of severed ones."]}, "run_times": {"this_property": ["The learned potential PET-OMat, first guess at the structure, which DFT may not use (18 atoms): 9 s on 4 vCPUs (Intel Xeon).", "The learned potential PET-OMat, screening and relaxations of candidate slabs, 3 runs (at most 112 atoms): from 75 s (1 face) to 9.8 min (14 faces) on 16 vCPUs (AMD EPYC), summing to 14 min.", "r²SCAN+rVV10 relaxation in a fixed cell, 4 runs (cell with vacuum): from 49 s (18 atoms, 32 k-points, 6 steps) to 4.1 min (90 atoms, 9 k-points, 10 steps) on 16 vCPUs (AMD EPYC), summing to 8.6 min.", "r²SCAN+rVV10 single point, 8 runs: from 64 s (18 atoms, 440 k-points) to 5.2 min (90 atoms, 20 k-points, cell with vacuum) on 16 vCPUs, summing to 16 min.", "Together these used 10 vCPU-hours.", "These runs were for 4 cuts of its faces together."]}}